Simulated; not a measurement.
{"material": "amorphous SiO₂/largely crystalline HfO₂ with an oxide layer of 75% Mg and 25% Ba", "family": "dipole layers between amorphous silica and largely crystalline hafnia", "design": {"dopant": "Mg", "codopant": "Ba", "share": 25}, "added_cations_1e14_per_cm2": {"Ba": 1.81, "Mg": 5.44}, "method": "Learned potentials made this structure. NEP89 quenched the two films, and PET-MAD relaxed them, and then, with every mass set to 25 u, melted the middle of the stack at 5000 K, held it at 3200 K for 4.5 ps, cooled it to 1400 K in 9 ps and then to 100 K, and relaxed it. r²SCAN at 500 eV (PAW, Γ point, dipole correction) then relaxed it for up to 12 steps, towards 0.12 eV/Å. Atoms tagged 0 stayed where the potentials put them, and those tagged 2 moved as one body. The undoped stacks' and crystalline oxides' values were calculated beforehand in the DFT code, with the same PAW files. A threshold shift is the vacuum step of a blank, which is the same stack with a layer of HfO₂, less this stack's.", "check_against_measurements": "This method missed its check: for six elements, differences between mean shifts were 0.32 V off, where 0.25 was allowed and predicting no change gives 0.44. That supports a large change's direction, and not its size. The other quantities are unchecked. No measured shift was compared for Ba.", "limits": "There is no silicon channel, gate metal or fixed charge, and the layer was put at the interface by hand. The potentials have no explicit long-range electrostatics. PET-MAD's energies favour large dipoles more than r²SCAN's do, so it probably exaggerates differences between layers. The slab's free faces can set its gap. The melt's height is fixed by an assumed volume for each oxide, which the added thickness mostly repeats.", "note": "This is one small glass. Its step scatters from glass to glass by 0.6 to 1.2 V, depending on the layer, so only the mean of many is a prediction. A state's shares are as the DFT code divides it among the atoms, and another division would give other shares.", "zero_of_the_shifts": "The blank only adds HfO₂ to HfO₂, which should shift nothing, yet its vacuum step lies 0.26 ± 0.05 V from that of the stack with no layer, for an unknown cause. So the zero of these shifts is unsure by about that much, and those from the blank were mostly more negative than the measured ones.", "threshold_shift_of_all_cells_V": {"mean": -0.705, "standard_error": 0.079, "cells": 128, "mean_from_the_stack_with_no_layer": -0.441}, "r2SCAN": {"vacuum_step_hafnia_less_silica_eV": -0.785, "slab_gap_eV": 4.377, "highest_filled_state_shares": {"Si": 0.0, "O": 0.96, "Hf": 0.04, "Mg": 0.0, "Ba": 0.0}, "lowest_empty_state_shares": {"Si": 0.08, "O": 0.6, "Hf": 0.19, "Mg": 0.1, "Ba": 0.03}, "threshold_shift_V": -0.741, "largest_force_left_eV_per_angstrom": 0.101, "dopants": {"Ba": {"effective_coordination_number": 7.03, "oxygen_bond_angstrom": 2.814, "share_of_its_oxygens_on_Si": 0.69, "share_of_its_oxygens_on_Hf": 0.62}, "Mg": {"effective_coordination_number": 4.05, "oxygen_bond_angstrom": 2.027, "share_of_its_oxygens_on_Si": 0.55, "share_of_its_oxygens_on_Hf": 0.5}}, "Si_O_Si_bridges": 40, "oxygens_on_one_Si": 16, "O_O_bonds": 0}, "structure_from_the_learned_potentials": {"cell_angstrom": [10.5, 10.5, 29.0], "elements": "Si Si O O Si O Si O Si Si O O O O O O Si O O Si O O Si O O O O O Si O O O O Si O O Si Si O O Si O Si Si O O Si Si O O O O O O Si O O O O O O O Si O O Si O Si Si O O Si O O O Hf Hf O Hf Hf O Hf Hf O O O O O O Hf O O O O O O O O O Hf Hf O O O Hf Hf O O O Hf O O O O Hf O Hf O O Hf Hf O Hf Hf Hf Hf O O O O O Hf O Hf O O O O O Hf O O O Hf Mg Mg Ba O O Mg O O Mg O O Ba Mg O O Mg", "tags": "1010111100011110001000011011000000011001111000111010100111000110000100011122122211121221221112212221211211121222212111221211212111222211212111221111111111111111", "positions_angstrom": [[0.304, 4.264, 12.855], [3.743, 7.962, 6.418], [0.661, 1.496, 13.722], [6.683, 7.696, 8.313], [10.187, 6.871, 13.826], [1.224, 7.72, 9.804], [5.6, 9.182, 14.075], [2.695, 5.602, 9.458], [7.82, 4.75, 7.471], [2.595, 2.684, 7.747], [5.491, 1.182, 6.584], [2.815, 1.013, 12.442], [6.132, 9.462, 10.305], [6.439, 8.585, 12.743], [8.123, 0.775, 12.677], [7.615, 5.301, 8.989], [2.109, 6.927, 8.727], [10.08, 1.79, 8.583], [6.3, 6.851, 10.739], [6.416, 6.373, 9.197], [4.412, 10.348, 8.546], [3.906, 3.559, 8.066], [4.159, 0.345, 7.01], [4.219, 8.419, 14.525], [9.649, 6.126, 15.17], [9.396, 4.462, 7.307], [5.126, 0.183, 13.62], [4.941, 1.055, 11.088], [6.806, 7.455, 6.701], [1.114, 6.364, 7.595], [6.284, 1.548, 9.08], [2.072, 2.208, 9.183], [2.573, 7.153, 5.565], [4.028, 4.717, 9.187], [5.128, 5.672, 8.534], [1.62, 3.467, 12.143], [10.479, 8.783, 9.614], [6.64, 1.864, 7.515], [7.368, 5.939, 6.445], [4.722, 2.749, 13.052], [9.75, 0.864, 16.661], [9.587, 8.962, 10.885], [1.406, 1.777, 12.357], [9.496, 8.738, 6.773], [3.752, 9.564, 6.118], [1.523, 3.654, 7.074], [4.41, 1.245, 12.629], [0.795, 1.21, 9.503], [4.549, 4.184, 10.608], [0.493, 5.216, 5.378], [0.424, 7.777, 17.948], [6.892, 3.44, 7.238], [10.128, 2.367, 16.172], [9.544, 8.254, 8.334], [1.056, 6.641, 6.003], [9.173, 8.084, 13.716], [0.865, 10.134, 9.186], [10.38, 5.816, 12.54], [3.296, 7.754, 7.982], [2.926, 1.389, 6.856], [8.011, 1.134, 7.118], [0.523, 1.356, 11.08], [5.642, 8.25, 11.305], [10.473, 7.84, 5.82], [5.292, 7.533, 6.085], [9.605, 1.288, 7.089], [10.063, 10.273, 6.708], [5.409, 0.299, 9.747], [0.107, 3.94, 6.37], [7.954, 8.522, 6.231], [10.096, 2.412, 5.981], [2.03, 5.654, 14.634], [2.95, 7.547, 18.155], [8.26, 3.887, 17.877], [1.861, 4.089, 21.805], [8.581, 0.588, 23.187], [7.016, 2.305, 18.428], [4.58, 7.594, 21.612], [3.334, 0.59, 23.197], [5.995, 2.34, 22.087], [5.592, 7.594, 17.844], [9.471, 7.691, 19.395], [1.522, 6.0, 18.019], [9.832, 4.092, 21.601], [0.43, 2.408, 19.856], [9.831, 0.591, 21.605], [4.63, 2.344, 23.563], [5.747, 9.26, 19.93], [4.58, 0.594, 21.609], [0.748, 5.84, 22.087], [0.13, 4.571, 17.598], [8.031, 3.127, 14.855], [5.766, 3.991, 18.057], [9.829, 7.592, 21.602], [1.86, 7.592, 21.807], [3.417, 2.169, 19.008], [9.878, 2.343, 23.561], [7.438, 9.341, 23.611], [7.438, 5.836, 23.616], [9.158, 1.666, 14.027], [5.995, 9.34, 22.089], [3.198, 5.612, 13.516], [7.402, 5.702, 16.213], [2.188, 2.341, 23.622], [6.908, 5.939, 18.11], [9.718, 0.666, 19.559], [9.308, 0.065, 15.364], [2.189, 9.341, 23.622], [8.412, 2.333, 19.862], [3.333, 7.59, 23.199], [7.11, 0.59, 21.795], [4.58, 4.098, 21.611], [1.86, 0.59, 21.809], [8.543, 9.479, 19.647], [0.748, 2.34, 22.09], [5.738, 2.249, 20.018], [1.848, 9.281, 18.372], [2.875, 4.832, 18.813], [9.88, 9.337, 23.561], [8.584, 7.587, 23.188], [9.689, 4.088, 19.451], [7.437, 2.338, 23.61], [4.444, 0.49, 19.341], [4.465, 7.719, 19.537], [0.747, 9.34, 22.09], [8.987, 4.365, 16.037], [7.11, 4.09, 21.797], [9.524, 3.349, 12.674], [8.398, 5.873, 19.527], [8.159, 7.733, 17.757], [7.107, 7.588, 21.803], [3.333, 4.09, 23.198], [9.879, 5.838, 23.558], [8.583, 4.088, 23.186], [0.476, 5.849, 19.897], [5.989, 0.583, 18.02], [4.63, 5.841, 23.573], [0.963, 4.4, 14.386], [2.187, 5.841, 23.618], [4.407, 3.901, 19.525], [6.504, 8.984, 15.402], [5.478, 5.882, 19.89], [4.632, 9.343, 23.568], [5.993, 5.838, 22.094], [8.098, 7.633, 15.657], [3.607, 4.15, 12.275], [2.141, 2.652, 16.863], [8.542, 0.908, 17.761], [3.456, 10.159, 17.45], [8.488, 9.362, 12.369], [0.541, 9.466, 19.965], [3.187, 9.412, 19.889], [7.068, 9.373, 18.324], [4.096, 8.147, 11.58], [2.384, 5.577, 16.172], [7.027, 3.057, 11.546], [4.588, 8.683, 16.488], [0.467, 0.319, 17.658], [1.322, 7.136, 14.173], [3.151, 7.596, 13.124]]}, "structure_after_r2SCAN": {"cell_angstrom": [10.5, 10.5, 29.0], "elements": "Si Si O O Si O Si O Si Si O O O O O O Si O O Si O O Si O O O O O Si O O O O Si O O Si Si O O Si O Si Si O O Si Si O O O O O O Si O O O O O O O Si O O Si O Si Si O O Si O O O Hf Hf O Hf Hf O Hf Hf O O O O O O Hf O O O O O O O O O Hf Hf O O O Hf Hf O O O Hf O O O O Hf O Hf O O Hf Hf O Hf Hf Hf Hf O O O O O Hf O Hf O O O O O Hf O O O Hf Mg Mg Ba O O Mg O O Mg O O Ba Mg O O Mg", "tags": "1010111100011110001000011011000000011001111000111010100111000110000100011122122211121221221112212221211211121222212111221211212111222211212111221111111111111111", "positions_angstrom": [[0.23, 4.391, 12.602], [3.743, 7.962, 6.418], [0.516, 1.689, 13.668], [6.683, 7.696, 8.313], [10.002, 6.95, 13.665], [1.222, 7.722, 9.804], [5.381, 9.296, 14.055], [2.69, 5.596, 9.448], [7.82, 4.75, 7.471], [2.595, 2.684, 7.747], [5.491, 1.182, 6.584], [2.735, 1.116, 12.534], [6.083, 9.49, 10.348], [6.217, 8.598, 12.772], [7.978, 0.944, 12.308], [7.615, 5.301, 8.989], [2.109, 6.927, 8.727], [10.08, 1.79, 8.583], [6.281, 6.868, 10.736], [6.416, 6.373, 9.197], [4.412, 10.348, 8.546], [3.906, 3.559, 8.066], [4.159, 0.345, 7.01], [3.916, 8.611, 14.347], [9.342, 6.151, 14.912], [9.396, 4.462, 7.307], [5.057, 0.321, 13.588], [4.802, 1.11, 11.038], [6.806, 7.455, 6.701], [1.114, 6.364, 7.595], [6.284, 1.548, 9.08], [2.072, 2.208, 9.183], [2.573, 7.153, 5.565], [4.028, 4.717, 9.187], [5.128, 5.672, 8.534], [1.593, 3.554, 12.008], [10.496, 8.804, 9.595], [6.64, 1.864, 7.515], [7.368, 5.939, 6.445], [4.644, 2.863, 12.999], [9.026, 1.0, 16.287], [9.614, 9.052, 10.858], [1.343, 1.886, 12.322], [9.496, 8.738, 6.773], [3.752, 9.564, 6.118], [1.523, 3.654, 7.074], [4.342, 1.361, 12.591], [0.801, 1.201, 9.488], [4.531, 4.223, 10.613], [0.493, 5.216, 5.378], [-0.255, 7.847, 17.624], [6.892, 3.44, 7.238], [9.454, 2.507, 15.828], [9.544, 8.254, 8.334], [1.056, 6.641, 6.003], [9.025, 8.19, 13.545], [0.901, 10.134, 9.137], [10.316, 5.957, 12.346], [3.296, 7.754, 7.982], [2.926, 1.389, 6.856], [8.011, 1.134, 7.118], [0.528, 1.328, 11.061], [5.542, 8.243, 11.291], [10.473, 7.84, 5.82], [5.292, 7.533, 6.085], [9.605, 1.288, 7.089], [10.063, 10.273, 6.708], [5.38, 0.327, 9.761], [0.107, 3.94, 6.37], [7.954, 8.522, 6.231], [10.096, 2.412, 5.981], [1.818, 5.681, 14.569], [2.26, 7.866, 17.46], [7.592, 3.993, 17.468], [1.116, 4.237, 21.409], [7.835, 0.736, 22.791], [6.266, 2.469, 18.036], [3.834, 7.741, 21.215], [2.589, 0.738, 22.8], [5.25, 2.487, 21.69], [4.877, 7.683, 17.464], [8.753, 7.839, 19.051], [0.902, 6.159, 17.76], [9.086, 4.24, 21.204], [-0.31, 2.519, 19.492], [9.085, 0.738, 21.208], [3.885, 2.491, 23.167], [4.94, 9.398, 19.493], [3.834, 0.741, 21.212], [0.002, 5.988, 21.69], [-0.438, 4.69, 17.277], [7.718, 3.434, 14.169], [5.058, 4.186, 17.648], [9.083, 7.739, 21.205], [1.115, 7.74, 21.41], [2.69, 2.513, 18.585], [9.133, 2.49, 23.164], [6.693, 9.489, 23.214], [6.692, 5.984, 23.219], [8.945, 1.898, 13.657], [5.249, 9.488, 21.692], [3.035, 5.694, 13.501], [6.903, 5.854, 15.802], [1.442, 2.488, 23.226], [6.272, 6.077, 17.721], [8.918, 0.795, 19.176], [8.809, 0.229, 14.919], [1.443, 9.488, 23.225], [7.654, 2.451, 19.465], [2.587, 7.738, 22.802], [6.364, 0.738, 21.399], [3.835, 4.245, 21.215], [1.114, 0.738, 21.412], [7.762, 9.629, 19.197], [0.002, 2.487, 21.694], [4.984, 2.451, 19.619], [1.083, 9.463, 17.998], [2.466, 5.758, 18.954], [9.134, 9.484, 23.165], [7.838, 7.734, 22.791], [9.007, 4.201, 19.064], [6.691, 2.485, 23.213], [3.682, 0.666, 18.964], [3.679, 7.725, 19.121], [0.001, 9.487, 21.693], [8.43, 4.501, 15.685], [6.365, 4.238, 21.4], [9.511, 3.451, 12.258], [7.743, 5.976, 19.14], [7.504, 7.817, 17.425], [6.361, 7.736, 21.407], [2.587, 4.238, 22.801], [9.133, 5.985, 23.162], [7.838, 4.235, 22.789], [-0.209, 5.955, 19.534], [5.209, 0.765, 17.64], [3.884, 5.988, 23.176], [0.767, 4.466, 14.173], [1.441, 5.988, 23.221], [3.704, 4.159, 19.137], [6.262, 9.123, 15.369], [4.975, 6.045, 19.539], [3.886, 9.49, 23.171], [5.247, 5.985, 21.698], [7.724, 7.713, 15.387], [3.54, 4.262, 12.257], [1.563, 2.486, 16.253], [7.767, 1.071, 17.298], [2.626, 10.512, 17.106], [8.399, 9.523, 12.231], [-0.241, 9.583, 19.578], [2.423, 9.511, 19.468], [6.289, 9.458, 17.788], [3.985, 8.075, 11.435], [2.05, 5.45, 16.12], [6.884, 3.305, 11.43], [3.631, 8.763, 16.275], [-0.307, 0.453, 17.317], [1.116, 7.178, 14.155], [2.959, 7.631, 12.969]]}, "run_times": ["melt and quench of 2 cells with the learned potential PET-MAD, 64 runs (160 atoms): 1,922 to 4,741 s each on 4 vCPUs (AMD EPYC, Intel Xeon).", "r²SCAN relaxation, 128 runs (160 atoms): 96 to 1,049 s each on 16 vCPUs (AMD EPYC, Intel Xeon).", "HSE06 single point, 4 runs (160 atoms): 416 to 700 s each on 16 vCPUs (AMD EPYC, Intel Xeon)."]}